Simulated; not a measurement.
{"formula": "Cs3BeBr5", "space_group": "I4/mcm", "property": "orbital make-up of the electronic states", "method": {"name": "r²SCAN+rVV10, with Löwdin's projections of the states", "program": "our DFT code", "known_error": "In our tests on 61 crystals, our DFT code and VASP agreed within 0.05 eV on a centre and 1 point on a share nine times in ten, but another choice of orbitals often changes a share by 10 to 60% of itself, and typically moves a centre by 0.1 eV, or by 0.3 for an early metal's d and 0.7 for a metal's p."}, "notes": ["Our DFT code projects the states on free atoms' orbitals, made orthogonal by Löwdin's method, and our own script averages over energy, so counts and shares are approximate.", "A shell's centre is the mean energy of the middle 80% of its filled states, over all its element's atoms, and its marks are the means around their 10% and 90% points. Its count includes its share of the bonds, so a formally empty shell has one too.", "Energies are from the valence-band top, and states are counted down to −17 eV. A shell may have gaps between its marks, so its centre is a mean and needn't be a level. Weight in a distant band can pull a mark far out, and the centre too.", "The shares of the highest filled and the lowest empty state are means over any states that are degenerate with them. Those within 0.3 eV can differ, since a flatter band nearby can outweigh that state.", "The empty d shell of Cs isn't projected on, so the other atoms' shares take in part of that weight.", "These states are calculated without spin–orbit coupling, which would split Br 4p and Cs 5p.", "The remaining notes are on the crystal's structure and ground state.", "The gap of a halide in r²SCAN+rVV10 is typically 25 to 35% too narrow, by our tests."], "caution": "Some of these results are doubtful; see the notes after them.", "structure": {"cell": {"a": 9.483, "c": 14.506}, "sites": [["Cs", "4a", 0, 0, 0.25], ["Cs", "8h", 0.1638, 0.6638, 0], ["Be", "4b", 0, 0.5, 0.25], ["Br", "4c", 0, 0, 0], ["Br", "16l", 0.134, 0.634, 0.337]], "relaxed_in": "r²SCAN+rVV10", "starting_structure": "a calculated one from the Alexandria database"}, "values": {"filled_shells": {"Cs 5p": {"electrons_per_atom": 6.0, "centre_eV": -6.56, "lower_mark_eV": -6.7, "upper_mark_eV": -6.4}, "Br 4p": {"electrons_per_atom": 5.6, "centre_eV": -1.09, "lower_mark_eV": -2.8, "upper_mark_eV": -0.2}}, "shares_within_0.3_eV_of_the_valence_band_top_percent": {"Br 4p": 97, "the rest": 3}, "shares_within_0.3_eV_of_the_conduction_band_bottom_percent": {"Br 4p": 2, "the rest": 98}, "shares_of_the_highest_filled_state_percent": {"Br 4p": 98, "the rest": 2}, "shares_of_the_lowest_empty_state_percent": {"the rest": 100}}, "ground_state": {"method": "r²SCAN+rVV10", "program": "our DFT code", "energy_above_hull_meV_per_atom": 3, "magnetic_order": "none"}, "notes_on_the_results": {"notes": ["The highest energy at which Cs 5p holds most of the states is −6.40 eV, and the next band begins 2.65 eV above that.", "The rest of the states lies in shells that aren't named, such as most elements' outer s, or in no orbital, as between the atoms. At the conduction-band bottom it is so large that the named shells are a poor description. Most metals' empty p shells aren't projected on, so their neighbours' counts and shares take in part of that weight."]}, "run_times": {"this_property": ["Our DFT code, r²SCAN+rVV10 single point with density of states (18 atoms, 4×4×4 k-mesh, 8×8×8 k-mesh for the density of states): 22 s on 16 vCPUs (AMD EPYC)."]}}